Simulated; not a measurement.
{"formula": "Sc3Se2", "space_group": "R-3m", "property": "orbital make-up of the electronic states", "method": {"name": "r²SCAN, with Löwdin's projections of the states", "program": "our DFT code", "known_error": "In our tests on 61 crystals, our DFT code and VASP agreed within 0.05 eV on a centre and 1 point on a share nine times in ten, but another choice of orbitals often changes a share by 10 to 60% of itself, and typically moves a centre by 0.1 eV, or by 0.3 for an early metal's d and 0.7 for a metal's p."}, "notes": ["Our DFT code projects the states on free atoms' orbitals, made orthogonal by Löwdin's method, and our own script averages over energy, so counts and shares are approximate.", "A shell's centre is the mean energy of the middle 80% of its filled states, over all its element's atoms, and its marks are the means around their 10% and 90% points. Its count includes its share of the bonds, so a formally empty shell has one too.", "Energies are from the Fermi level, and states are counted down to −17 eV. A shell may have gaps between its marks, so its centre is a mean and needn't be a level. Weight in a distant band can pull a mark far out, and the centre too.", "Densities of states are of both spins, and are converged to about 5%, except beside narrow peaks and in dips. Those at the Fermi level are averaged over about 0.1 eV, so beside a steep edge they take in its tail.", "The rest of the states lies in shells that aren't named, such as most elements' outer s, or in no orbital, as between the atoms. Most metals' empty p shells aren't projected on, so their neighbours' counts and shares take in part of that weight.", "The d shell of Sc is wide enough to take in part of the neighbours' states, so its weight in the filled states and at the Fermi level can be too high.", "These states are calculated without spin–orbit coupling, which would split Se 4p."], "caution": "Some of these results are doubtful; see the notes after them.", "structure": {"cell": {"a": 3.708, "c": 27.552}, "sites": [["Sc", "3a", 0, 0, 0], ["Sc", "6c", 0, 0, 0.212], ["Se", "6c", 0, 0, 0.3929]], "relaxed_in": "r²SCAN", "starting_structure": "a calculated one from the Alexandria database"}, "values": {"filled_shells": {"Sc 3d": {"electrons_per_atom": 1.9, "centre_eV": -2.21, "lower_mark_eV": -7.3, "upper_mark_eV": -0.2}, "Se 4p": {"electrons_per_atom": 4.7, "centre_eV": -5.07, "lower_mark_eV": -6.4, "upper_mark_eV": -3.7}}, "states_at_the_fermi_level_per_eV_per_atom": 0.5, "mean_states_per_eV_per_atom_in_ranges_from_the_fermi_level": {"−1.5 to 0 eV": 0.54, "−0.3 to 0 eV": 0.59, "0 to 0.3 eV": 0.72, "0 to 1.5 eV": 0.99}, "shares_at_the_fermi_level_percent": {"Sc 3d": 84, "Se 4p": 3, "the rest": 12}, "states_at_the_fermi_level_per_eV_per_atom_of_its_element": {"Sc 3d": 0.71, "Se 4p": 0.043}}, "ground_state": {"method": "r²SCAN", "program": "our DFT code", "energy_above_hull_meV_per_atom": 43, "magnetic_order": "ferromagnetic"}, "notes_on_the_results": {"notes": ["Averaged over about 0.1 eV, the curve that gives the ranges' means has 0.796 at its own Fermi level, so the figures at the Fermi level depend much on how the states are smeared and sampled.", "Within 1.5 eV of the Fermi level the density of states, per eV and atom and averaged over about 0.1 eV, is highest (1.70) at the upper end of that range. Within 1.5 eV of the Fermi level it is lowest (0.31) at −1.10 eV.", "The remaining notes are on the crystal's structure and ground state.", "Another structure of this formula, one from Alexandria in space group Pnma, lies 23 meV per atom below the crystal.", "DFT often gives a metal weak moments that the real one lacks, so this one's may not be real."]}, "run_times": {"this_property": ["Our DFT code, r²SCAN single point with density of states, 2 runs (10 atoms, 20×20×20 k-mesh for the density of states, spin-polarised): 2.6 min (11×11×11 k-mesh) and 5.8 min (17×17×17 k-mesh) on 16 vCPUs (AMD EPYC)."]}}